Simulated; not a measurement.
{"formula": "Sr6ZnN", "space_group": "C2/m", "property": "orbital make-up of the electronic states", "method": {"name": "r²SCAN+rVV10, with Löwdin's projections of the states", "program": "our DFT code", "known_error": "In our tests on 61 crystals, our DFT code and VASP agreed within 0.05 eV on a centre and 1 point on a share nine times in ten, but another choice of orbitals often changes a share by 10 to 60% of itself, and typically moves a centre by 0.1 eV, or by 0.3 for an early metal's d and 0.7 for a metal's p."}, "notes": ["Our DFT code projects the states on free atoms' orbitals, made orthogonal by Löwdin's method, and our own script averages over energy, so counts and shares are approximate."], "caution": "The crystal's structure or ground state is in some doubt; see the notes after the results.", "structure": {"cell": {"a": 7.64, "b": 12.106, "c": 7.032, "beta": 104.39}, "sites": [["Sr", "4i", 0.2408, 0, 0.6807], ["Sr", "8j", 0.1707, 0.3478, 0.742], ["Zn", "2a", 0, 0, 0], ["N", "2d", 0, 0.5, 0.5]], "relaxed_in": "r²SCAN+rVV10", "starting_structure": "a calculated one from the Alexandria database"}, "values": {"filled_shells": null, "shares_at_the_fermi_level_percent": null}, "ground_state": {"method": "r²SCAN+rVV10", "program": "our DFT code", "energy_above_hull_meV_per_atom": 71, "magnetic_order": "ferromagnetic", "kind_of_order_is_decided_in_this_method": false}, "notes_on_the_results": {"notes": ["A run for this analysis departs from the ground state's: a moment differs by 1.07 μB. So one of the two isn't converged, or they are in different states. For that reason its figures, which follow, don't count as the crystal's values. Filled states per atom, of the shells that this analysis covers, with their centre, and in brackets their mean energies around the 10% and the 90% mark: Zn 3d, 10.0 electrons at −7.28 eV (−7.32 to −7.24); N 2p, 4.9 electrons at −2.41 eV (−2.69 to −1.24). Energies are from the Fermi level, and states are counted down to −12 eV, or −17 for Zn 3d. A shell may have gaps between its marks, and a little weight in a distant band can pull either one far out.", "A run for this analysis departs from the ground state's: a moment differs by 1.07 μB. So one of the two isn't converged, or they are in different states. For that reason its figures, which follow, don't count as the crystal's values. States at the Fermi level, per eV and per atom of each element: Sr 4d 0.630, Zn 3d 0.003 and N 2p 0.121. So the states there are 73% Sr 4d, 2% N 2p and 24% in other orbitals. The d shell of Sr is wide enough to take in part of its neighbours' states, so its share can be too high. All the states, of both spins, per eV and atom: 0.645 at the Fermi level. Below it they average 0.711 over 0.3 eV and 0.591 over 1.5 eV, and above it 1.000 and 1.008. Within 1.5 eV of the Fermi level, and averaged over about 0.1 eV, that density is highest (1.27) at +0.80 eV. It is lowest (0.25) at the lower end of that range.", "The remaining notes are on the crystal's structure and ground state.", "The magnetic order is undecided, since a rougher run with opposed spins, which are slight within the atomic spheres, ended near or below parallel spins and wasn't followed up. DFT often gives a metal weak moments that the real one lacks, so this one's may not be real."]}, "run_times": {"this_property": ["Our DFT code, r²SCAN+rVV10 single point with density of states, 8 runs (8 atoms, 1,210-point k-mesh for the density of states, spin-polarised): from 2.2 min (180 k-points) to 8.3 min (648 k-points) on 16 vCPUs (AMD EPYC), summing to 37 min.", "Of these, the runs added for the analysis of the shells (methods run: r²SCAN+rVV10) used 4.9 vCPU-hours.", "Of these, the runs added for the analysis of the Fermi level (methods run: r²SCAN+rVV10) used 4.9 vCPU-hours.", "A calculation may also rest on runs that weren't added for it."]}}